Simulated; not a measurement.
{"formula": "NaZnMoO4(OH)", "space_group": "Pnma", "property": "Raman spectrum", "method": {"name": "harmonic modes at Γ, from force constants, Born charges and Raman tensors by perturbation theory in r²SCAN, with Placzek's formula for a powder's areas at 532 nm and 300 K, off resonance", "program": "The DFT code, with our own scripts for the modes, their symmetries and their areas", "known_error": "In our tests on 40 insulators, half of 110 measured Raman lines were met within 1.4%, and nine in ten within 7%; the line of largest area was the one that is measured strongest in 8 of 10 crystals (whose spectra we took from memory), and no efficiency was set against a measured one."}, "notes": ["Strongest means of largest area. Widths aren't calculated, and a narrow line may stand taller.", "Only a few kinds of bond are examined in naming a mode's motion, so it may also stretch others.", "Wavevectors q are in the reciprocal axes of the conventional cell.", "The remaining notes are on the crystal's structure and ground state.", "In a wide-gap oxide of Ti, V, Nb, Ta, Mo or W, the gap in r²SCAN is typically 0 to 15% below the measured edge of absorption, by our tests."], "caution": "Some of these results are doubtful; see the notes after them.", "structure": {"cell": {"a": 7.83, "b": 6.124, "c": 9.218}, "sites": [["Na", "4c", 0.1374, 0.25, 0.3123], ["Zn", "4a", 0, 0, 0], ["Mo", "4c", 0.124, 0.25, 0.6709], ["O", "4c", 0.1324, 0.25, 0.0653], ["O", "4c", 0.3151, 0.25, 0.5629], ["O", "4c", 0.4536, 0.25, 0.9517], ["O", "8d", 0.1141, 0.0133, 0.7806], ["H", "4c", 0.2465, 0.25, 0.0229]], "relaxed_in": "r²SCAN", "starting_structure": "a measured one from the Crystallography Open Database"}, "values": {"lines_allowed_by_symmetry": 48, "strongest_line_cm-1": 917, "strongest_line_percent_of_area": 35, "strongest_line_efficiency_1e-9_per_cm_per_sr": 340, "total_efficiency_1e-9_per_cm_per_sr": 970, "lines": [{"frequency_cm-1": 26, "symmetry": "B2g", "area_percent_of_strongest": null, "kinetic_energy_and_motion": "O 79%"}, {"frequency_cm-1": 63, "symmetry": "Ag", "area_percent_of_strongest": "<1", "kinetic_energy_and_motion": "Mo 52%, O 34%"}, {"frequency_cm-1": 79, "symmetry": "B1g", "area_percent_of_strongest": "<1", "kinetic_energy_and_motion": "Mo 50%, Na 28%, O 22%"}, {"frequency_cm-1": 83, "symmetry": "B3g", "area_percent_of_strongest": 2, "kinetic_energy_and_motion": "Mo 47%, O 35%, Na 18%"}, {"frequency_cm-1": 86, "symmetry": "Ag", "area_percent_of_strongest": "<1", "kinetic_energy_and_motion": "Na 77%"}, {"frequency_cm-1": 105, "symmetry": "B2g", "area_percent_of_strongest": "<1", "kinetic_energy_and_motion": "Mo 56%, O 42%"}, {"frequency_cm-1": 110, "symmetry": "B3g", "area_percent_of_strongest": "<1", "kinetic_energy_and_motion": "Na 79%"}, {"frequency_cm-1": 112, "symmetry": "B1g", "area_percent_of_strongest": "<1", "kinetic_energy_and_motion": "Na 61%, O 26%"}, {"frequency_cm-1": 114, "symmetry": "Ag", "area_percent_of_strongest": "<1", "kinetic_energy_and_motion": "Mo 45%, O 43%"}, {"frequency_cm-1": 123, "symmetry": "B2g", "area_percent_of_strongest": "<1", "kinetic_energy_and_motion": "Na 90%"}, {"frequency_cm-1": 132, "symmetry": "B3g", "area_percent_of_strongest": "<1", "kinetic_energy_and_motion": "O 91%"}, {"frequency_cm-1": 144, "symmetry": "Ag", "area_percent_of_strongest": "<1", "kinetic_energy_and_motion": "O 79%, Mo 15%"}, {"frequency_cm-1": 146, "symmetry": "B1g", "area_percent_of_strongest": "<1", "kinetic_energy_and_motion": "O 89%"}, {"frequency_cm-1": 146, "symmetry": "B2g", "area_percent_of_strongest": "<1", "kinetic_energy_and_motion": "Mo 57%, O 43%"}, {"frequency_cm-1": 178, "symmetry": "Ag", "area_percent_of_strongest": 5, "kinetic_energy_and_motion": "Na 70%, O 26%"}, {"frequency_cm-1": 184, "symmetry": "B2g", "area_percent_of_strongest": "<1", "kinetic_energy_and_motion": "Na 76%, O 20%"}, {"frequency_cm-1": 193, "symmetry": "B3g", "area_percent_of_strongest": "<1", "kinetic_energy_and_motion": "O 99%"}, {"frequency_cm-1": 199, "symmetry": "B1g", "area_percent_of_strongest": "<1", "kinetic_energy_and_motion": "O 98%"}, {"frequency_cm-1": 283, "symmetry": "Ag", "area_percent_of_strongest": "<1", "kinetic_energy_and_motion": "O 81%"}, {"frequency_cm-1": 301, "symmetry": "B3g", "area_percent_of_strongest": 2, "kinetic_energy_and_motion": "O 96%"}, {"frequency_cm-1": 305, "symmetry": "B2g", "area_percent_of_strongest": "<1", "kinetic_energy_and_motion": "O 81%"}, {"frequency_cm-1": 310, "symmetry": "Ag", "area_percent_of_strongest": 24, "kinetic_energy_and_motion": "O 91%"}, {"frequency_cm-1": 314, "symmetry": "B1g", "area_percent_of_strongest": 31, "kinetic_energy_and_motion": "O 100%"}, {"frequency_cm-1": 326, "symmetry": "B2g", "area_percent_of_strongest": "<1", "kinetic_energy_and_motion": "O 84%"}, {"frequency_cm-1": 336, "symmetry": "Ag", "area_percent_of_strongest": 7, "kinetic_energy_and_motion": "O 90%"}, {"frequency_cm-1": 338, "symmetry": "B1g", "area_percent_of_strongest": "<1", "kinetic_energy_and_motion": "O 87%"}, {"frequency_cm-1": 340, "symmetry": "B3g", "area_percent_of_strongest": 2, "kinetic_energy_and_motion": "O 91%"}, {"frequency_cm-1": 348, "symmetry": "B2g", "area_percent_of_strongest": 1, "kinetic_energy_and_motion": "O 91%"}, {"frequency_cm-1": 368, "symmetry": "Ag", "area_percent_of_strongest": 7, "kinetic_energy_and_motion": "O 80%"}, {"frequency_cm-1": 372, "symmetry": "B2g", "area_percent_of_strongest": "<1", "kinetic_energy_and_motion": "O 90%"}, {"frequency_cm-1": 428, "symmetry": "B2g", "area_percent_of_strongest": "<1", "kinetic_energy_and_motion": "O 92%; shifts OH groups"}, {"frequency_cm-1": 438, "symmetry": "Ag", "area_percent_of_strongest": 8, "kinetic_energy_and_motion": "O 93%; shifts OH groups"}, {"frequency_cm-1": 454, "symmetry": "B1g", "area_percent_of_strongest": 2, "kinetic_energy_and_motion": "O 94%; shifts OH groups"}, {"frequency_cm-1": 471, "symmetry": "B3g", "area_percent_of_strongest": 2, "kinetic_energy_and_motion": "O 93%; shifts OH groups"}, {"frequency_cm-1": 775, "symmetry": "Ag", "area_percent_of_strongest": 4, "kinetic_energy_and_motion": "O 76%, Mo 19%; stretches Mo–O"}, {"frequency_cm-1": 825, "symmetry": "B3g", "area_percent_of_strongest": 5, "kinetic_energy_and_motion": "O 79%, Mo 21%; stretches Mo–O"}, {"frequency_cm-1": 832, "symmetry": "B1g", "area_percent_of_strongest": "<1", "kinetic_energy_and_motion": "O 78%, Mo 21%; stretches Mo–O"}, {"frequency_cm-1": 834, "symmetry": "Ag", "area_percent_of_strongest": 1, "kinetic_energy_and_motion": "H 87%; turns OH groups"}, {"frequency_cm-1": 836, "symmetry": "B2g", "area_percent_of_strongest": 11, "kinetic_energy_and_motion": "O 55%, H 34%; stretches Mo–O"}, {"frequency_cm-1": 843, "symmetry": "B2g", "area_percent_of_strongest": 6, "kinetic_energy_and_motion": "H 55%, O 37%; turns OH groups"}, {"frequency_cm-1": 862, "symmetry": "Ag", "area_percent_of_strongest": 11, "kinetic_energy_and_motion": "O 80%, Mo 18%; stretches Mo–O"}, {"frequency_cm-1": 909, "symmetry": "B2g", "area_percent_of_strongest": 1, "kinetic_energy_and_motion": "O 88%; stretches Mo–O"}, {"frequency_cm-1": 917, "symmetry": "Ag", "area_percent_of_strongest": 100, "kinetic_energy_and_motion": "O 98%; stretches Mo–O"}, {"frequency_cm-1": 921, "symmetry": "B2g", "area_percent_of_strongest": "<1", "kinetic_energy_and_motion": "O 85%; stretches Mo–O"}, {"frequency_cm-1": 1008, "symmetry": "B3g", "area_percent_of_strongest": 3, "kinetic_energy_and_motion": "H 94%; turns OH groups"}, {"frequency_cm-1": 1010, "symmetry": "B1g", "area_percent_of_strongest": "<1", "kinetic_energy_and_motion": "H 94%; turns OH groups"}, {"frequency_cm-1": 3506, "symmetry": "Ag", "area_percent_of_strongest": 38, "kinetic_energy_and_motion": "H 94%; stretches O–H"}, {"frequency_cm-1": 3512, "symmetry": "B2g", "area_percent_of_strongest": 3, "kinetic_energy_and_motion": "H 94%; stretches O–H"}], "optical_modes_by_where_symmetry_allows_them": {"Raman": "15Ag + 9B1g + 15B2g + 9B3g", "infrared": "17B1u + 11B2u + 17B3u", "neither Raman nor infrared": "12Au"}, "mean_electronic_permittivity": 3.23}, "ground_state": {"method": "r²SCAN", "program": "dft", "energy_above_hull_meV_per_atom": 0, "magnetic_order": "none"}, "notes_on_the_results": {"notes": ["Its lines under 50 cm⁻¹ aren't counted among the strongest, in the shares or in the efficiencies. They lie close to the laser's own line, and their areas go nearly as the inverse square of an unsure frequency. As calculated, and in percent of the strongest line above 50 cm⁻¹, the area is under 1 at 26 cm⁻¹.", "In the vibration at 917 cm⁻¹, with the largest move of an atom taken as 0.1 Å, the first-order changes of length include +0.05 to +0.11 Å for Mo–O (1.75 to 1.80 Å long, and changing most at 1.75), −0.04 to 0.00 Å for Zn–O (1.94 to 2.21 Å long, and changing most at 2.21) and −0.03 to 0.00 Å for Na–O (2.28 to 2.70 Å long, and changing most at 2.54).", "For the three strongest lines above 50 cm⁻¹, the sites with at least 15% of the kinetic energy are: O3 (47%) and O4 (38%) in the Ag line at 917 cm⁻¹; H (94%) in the Ag line at 3506 cm⁻¹; O4 (48%), O2 (29%) and O3 (20%) in the B1g line at 314 cm⁻¹. An element's sites are numbered in the structure's order.", "Its harmonic spectrum, by frozen waves, has a mode of 22i cm⁻¹ at q = (0, 1/2, 0), so the crystal may distort at 0 K, and all of this is for the undistorted structure."]}, "run_times": {"this_property": ["r²SCAN DFPT Γ-point phonons, permittivity and Born charges with their ground state (36 atoms, 24 k-points, further k-points of its own for the field's response): 1.9 min on 16 vCPUs (Intel Xeon).", "r²SCAN DFPT Raman tensors and χ⁽²⁾ with their ground state (36 atoms, 12 k-points, 36-point k-mesh for the density and further k-points of its own for the field's response): 80 s on 16 vCPUs (Intel Xeon).", "Together these used 52 vCPU-minutes."]}}